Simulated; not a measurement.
{"formula": "SrNi3Au2", "space_group": "P6/mmm", "property": "Mössbauer parameters", "of": {"nucleus": "197Au"}, "method": {"name": "r²SCAN", "program": "dft", "known_error": "Those of linear gold(I) were 11 to 38% too small, and those of square-planar gold(III) up to 1.9 mm/s off, most of all where the measured one is near zero. These runs use the DFT code's usual PAW data, as the ground state did."}, "notes": ["The hyperfine field rests on the calculated magnetic order, leaves out its orbital and dipolar parts, which can be as large, and isn't given as a value. It has hardly been tested at this nucleus, and may be several times off.", "Spin–orbit coupling is left out, which can move the gradients at and beside Au. In our tests it moved some heavy elements' by next to nothing, and Bi's in Bi₂Se₃ by over half.", "The gradients are those of the magnetic state, whose order, uneven filling of the orbitals or slight distortion can give a site a gradient or an asymmetry that the structure's symmetry forbids.", "The line was fitted to shifts from −1.47 to +2.45 mm/s, so one outside that range may be further off.", "The remaining notes are on the crystal's structure and ground state.", "r²SCAN can give a metal moments that are too large, or that the real one lacks, and can choose the wrong order."], "values": {"sites": {"Au": {"isomer_shift_mm_per_s": null, "quadrupole_splitting_mm_per_s": -3.7, "Vzz_1e21_V_per_m2": -34.9, "asymmetry": 0, "Vzz_axis": "along c", "contact_hyperfine_field_T": null}}}, "structure": {"cell": {"a": 5.309, "c": 4.193}, "sites": [["Sr", "1a", 0, 0, 0], ["Ni", "3g", 0.5, 0, 0.5], ["Au", "2c", "1/3", "2/3", 0]], "relaxed_in": "r²SCAN", "starting_structure": "a guess, made by putting other elements into a known structure and scaling its cell"}, "ground_state": {"method": "r²SCAN", "program": "dft", "energy_above_hull_meV_per_atom": 209, "magnetic_order": "ferromagnetic"}, "notes_on_the_results": {"notes": ["The parameters are for atoms at rest. Velocities are for the γ ray of 77.3 keV. The splitting has the sign of eQVzz, for the ground level's tabulated quadrupole moment Q of +547 mb (Stone, IAEA, INDC(NDS)-0833, 2021).", "At Au the isomer shift comes out as +4.87 mm/s.", "At Au the calculation gives a contact hyperfine field of −46.1 T, counted as positive along the crystal's net spin moment.", "By Löwdin's projections in the DFT code, Au's d orbitals hold 9.66 electrons, and dxy + dx²−y² − (dxz + dyz)/2 − dz² is +0.06, with z along the axis of Vzz. These counts move charge from anions to cations, so they compare only between sites with like neighbours, and to about 0.03 electron. A positive imbalance makes Vzz more positive, but uneven p orbitals, which aren't counted, often outweigh it.", "The isomer shift is against a source in Pt, from the density at the nucleus by a straight line that is fitted to the measured shifts of 12 sites. It misses those by nearly a fifth of their range, so the shift isn't given as a value."]}, "run_times": {"this_property": ["r²SCAN single point with electric field gradients (6 atoms, 5,120 k-points, spin-polarised): 3.0 min on 4 vCPUs (Intel Xeon).", "r²SCAN single point with electric field gradients on a coarser k-mesh as a check (6 atoms, 2,160 k-points, spin-polarised): 1.7 min on 4 vCPUs (Intel Xeon).", "r²SCAN single point (6 atoms, 1,200 k-points, spin-polarised): 71 s on 4 vCPUs (AMD EPYC).", "Together these used 23 vCPU-minutes."]}}